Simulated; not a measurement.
{"formula": "MnFeCo6", "space_group": "Amm2", "property": "surface energy and work function", "of": {"face": "(0 1 1)", "terminations": ["half a plane of Co, with 2 Co at 1.14 Å and FeCo at 2.29 Å beneath it as cut", "half a plane of Co, with MnCo at 1.17 Å beneath it as cut"]}, "method": {"name": "r²SCAN on a slab", "program": "dft", "known_error": "In our r²SCAN tests on four faces of Fe and Ni, work functions were 0.25 to 1.0 eV too low, and Fe's mean surface energy matched measurement; other magnets' are untested."}, "notes": ["The slab was started in the crystal's magnetic order, and no other was tried at the face.", "The surface stress is rough: in our test on one face of a metal, it went from 0.8 to 1.9 N/m with the mesh and the thickness.", "The moments are sizes, for each element's outermost atoms, however deep those lie. Each is within a sphere whose radius is about 0.4 of its atom's shortest bond, so a change in that bond at the face changes the value by that alone.", "The cut leaves half of one plane on each side, and a face that ends in a whole plane can have very different values.", "The slab's two sides differ, so its energy and stress are their means, and any pair of numbers is in the order of the terminations.", "The slab is bare and stoichiometric. A learned potential (PET-OMat) chose its cut and starting positions, from which r²SCAN relaxed it, with its middle held. A reconstruction may have been missed, and no other thickness was tried.", "The remaining notes are on the crystal's structure and ground state.", "r²SCAN puts the magnetic metals Cr, Fe and Co too low in energy beside many of their compounds, so one that has been made can seem unstable, most of all where that element is among its competing phases.", "r²SCAN can give a metal moments that are too large, or that the real one lacks, and can choose the wrong order."], "values": {"mean_surface_energy_J_per_m2": 2.71, "work_function_eV": [4.49, 4.37], "mean_tensile_surface_stress_averaged_over_directions_N_per_m": 1.7, "outer_atoms_move_out_from_slab_middle_A": [{"Co": {"least": -0.22, "greatest": -0.08}}, {"Co": -0.16}], "moment_within_spheres_of_topmost_atoms_μB": [{"Co": 2.06, "Fe": 3.02, "Mn": 3.36}, {"Co": 2.0, "Fe": 2.96, "Mn": 3.72}], "their_moment_within_spheres_in_the_crystal_μB": [{"Co": 2.04, "Fe": 3.0, "Mn": 3.37}, {"Co": 2.04, "Fe": 3.0, "Mn": 3.37}]}, "structure": {"cell": {"a": 4.004, "b": 5.676, "c": 7.995}, "sites": [["Mn", "2a", 0, 0, 0], ["Fe", "2b", 0.5, 0, 0.2492], ["Co", "2a", 0, 0, 0.5029], ["Co", "2b", 0.5, 0, 0.7514], ["Co", "4d", 0, 0.2493, 0.25], ["Co", "4e", 0.5, 0.2436, 0.5016]], "relaxed_in": "r²SCAN", "starting_structure": "a calculated one from the Alexandria database", "slab": {"atoms": 48, "thickness_A": 13.9, "surface_cell": {"a": 4.9, "b": 8.01, "gamma": 90.0}}}, "ground_state": {"method": "r²SCAN", "program": "dft", "energy_above_hull_meV_per_atom": 10, "magnetic_order": "ferromagnetic"}, "notes_on_the_results": {"notes": ["The cut breaks 48.4 Co–Co (2.43 to 2.85 Å), 20.4 Mn–Co (2.45 to 2.84 Å) and 10.2 Fe–Co (2.45 to 2.84 Å) bonds per nm², for the two new faces together.", "Another cut of this face gives 2.63 J/m², as the mean of its two sides."]}, "run_times": {"this_property": ["The learned potential PET-OMat, first guess at the structure, which DFT may not use (8 atoms): 9 s on 4 vCPUs (AMD EPYC).", "The learned potential PET-OMat, screening and relaxations of candidate slabs, 4 runs (at most 96 atoms): from 21 s (1 face) to 2.4 min (12 faces) on 16 vCPUs (AMD EPYC), summing to 4.5 min.", "r²SCAN relaxation in a fixed cell (24 atoms, 64 k-points, spin-polarised, cell with vacuum, 5 steps): 7 s on one H100 GPU.", "r²SCAN relaxation in a fixed cell (24 atoms, 72 k-points, spin-polarised, cell with vacuum, 5 steps): 1.7 min on 16 vCPUs (Intel Xeon 6975P-C).", "r²SCAN relaxation in a fixed cell (24 atoms, 63 k-points, spin-polarised, cell with vacuum, 5 steps): 5.8 min on 4 vCPUs (Intel Xeon Platinum 8259CL).", "r²SCAN single point, 4 runs (spin-polarised): from 5 s (24 atoms, 140 k-points, cell with vacuum) to 10 s (24 atoms, 168 k-points, cell with vacuum) on one H100 GPU, summing to 29 s.", "r²SCAN single point, 2 runs (8 atoms, spin-polarised): 2.5 min (2,448 k-points) and 4.4 min (2,380 k-points) on 4 vCPUs (Intel Xeon 6975P-C).", "r²SCAN relaxation in a fixed cell, 2 runs (spin-polarised, cell with vacuum, 5 steps): 93 s (24 atoms, 63 k-points) and 5.2 min (48 atoms, 40 k-points) on 16 vCPUs (AMD EPYC).", "r²SCAN single point, 3 runs (spin-polarised): from 93 s (24 atoms, 140 k-points, cell with vacuum) to 4.6 min (48 atoms, 84 k-points, cell with vacuum) on 16 vCPUs (AMD EPYC), summing to 8.1 min.", "Together these used 6.5 vCPU-hours and 36 s of an H100.", "These runs were for 5 cuts of its faces together."]}}